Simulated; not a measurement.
{"formula": "Mg2Au2Zn", "space_group": "P4/mbm", "property": "plasma frequency and Fermi velocity", "method": {"name": "r²SCAN", "program": "The DFT code and BoltzTraP2 26.3.1", "known_error": "In our tests on 28 metals, its plasma frequencies missed the measured ones by 13% in the median and were mostly too high, most of all in the magnets Fe and FeSn, at 1.7 and 2.6 times the measured."}, "notes": ["BoltzTraP2 interpolated the bands from 728 irreducible k-points. The sums over the Fermi surface are at 300 K, without spin–orbit coupling. The plasma frequency is Drude's, unscreened. All electrons are taken to have one mean free path λ, which isn't calculated. Correlations that make electrons heavier are left out."], "structure": {"cell": {"a": 7.045, "c": 3.69}, "sites": [["Mg", "4g", 0.1561, 0.6561, 0], ["Au", "4h", 0.3534, 0.8534, 0.5], ["Zn", "2b", 0, 0, 0.5]], "relaxed_in": "r²SCAN", "starting_structure": "a calculated one from the Alexandria database"}, "values": {"plasma_frequency_eV": 7.68, "rms_fermi_velocity_1e5_m_per_s": 11.7, "resistivity_times_mean_free_path_1e-16_ohm_m2": 10.4, "lowest_plasma_frequency_eV": 7.67, "highest_plasma_frequency_eV": 7.69, "resistivity_times_mean_free_path_along_best_axis_1e-16_ohm_m2": 9.77, "resistivity_times_mean_free_path_along_worst_axis_1e-16_ohm_m2": 10.7}, "ground_state": {"method": "r²SCAN", "program": "dft", "energy_above_hull_meV_per_atom": 63, "magnetic_order": "none"}, "notes_on_the_results": {"notes": ["The plasma frequency is 7.69 eV in the ab plane and 7.67 along c, with a root mean square of 7.68. On their own k-mesh, these sums have 0.30 states per eV and atom at the Fermi level.", "The resistivity times λ is 10.7 × 10⁻¹⁶ Ω m² in the ab plane and 9.77 along c, with a harmonic mean of 10.4."]}, "run_times": {"this_property": ["r²SCAN single point with band energies (10 atoms, 224 k-points, bands at 54 k-points): 12 s on 4 vCPUs (AMD EPYC).", "r²SCAN single point with band energies, 6 runs (10 atoms, 224 k-points): from 8 s (bands at 125 k-points) to 14 s (bands at 320 k-points) on 16 vCPUs, summing to 62 s.", "BoltzTraP2, band interpolation and Boltzmann transport, 4 runs (10 atoms, 7 bands): from 11 s (125 irreducible k-points) to 15 s (728 irreducible k-points) on 4 vCPUs (Intel Xeon), summing to 52 s.", "Together these used 21 vCPU-minutes."]}}